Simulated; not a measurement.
{"formula": "RbAg2PO4", "space_group": "I-42m", "property": "band gap", "method": {"name": "HSE06, without phonons or spin–orbit coupling, but for the values that name the coupling", "program": "dft", "known_error": "In our tests on 80 compounds of Cu or Ag, HSE06 missed the measured gap by 0.35 eV on average, and was usually too narrow."}, "notes": ["Coordinates of k are in the reciprocal axes of the conventional cell."], "values": {"band_gap_eV": 2.66, "gap_type": "indirect", "valence_top_at": "zone-boundary point k = (0, 0, 1)", "conduction_bottom_at": "Γ", "least_direct_gap_eV": 3.63, "least_direct_gap_at": "Γ", "band_gap_with_spin_orbit_eV": 2.65}, "structure": {"cell": {"a": 5.77, "c": 7.187}, "sites": [["Rb", "2a", 0, 0, 0], ["Ag", "4d", 0, 0.5, 0.25], ["P", "2b", 0, 0, 0.5], ["O", "8i", 0.1565, 0.1565, 0.3772]], "relaxed_in": "r²SCAN", "starting_structure": "a calculated one, made by putting other elements into a structure from the Materials Project or the Crystallography Open Database and relaxing it with the learned potential PET-OMat"}, "ground_state": {"method": "r²SCAN", "program": "dft", "energy_above_hull_meV_per_atom": 0, "band_gap_eV": 1.49, "magnetic_order": "none"}, "notes_on_the_results": {"notes": ["The gap with spin–orbit coupling is HSE06's, less the 0.01 eV that the coupling takes from the gap in r²SCAN on this structure."]}, "run_times": {"this_property": ["HSE06 single point with band energies (8 atoms, 5×5×5 k-mesh, bands at 4 k-points): 29 s on 16 vCPUs (AMD EPYC).", "r²SCAN+SOC single point with band energies (8 atoms, 72 k-points, with a search for the band edges over many further k-points): 13 s on 16 vCPUs (AMD EPYC).", "Together these used 11 vCPU-minutes.", "Of these, the runs added for a study of the band edges with spin–orbit coupling (methods run: r²SCAN+SOC) used 3.5 vCPU-minutes.", "A calculation may also rest on runs that weren't added for it."]}}